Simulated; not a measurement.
{"formula": "YAu2Cd", "space_group": "Fm-3m", "property": "orbital make-up of the electronic states", "method": {"name": "r²SCAN, with Löwdin's projections of the states", "program": "our DFT code", "known_error": "In our tests on 61 crystals, our DFT code and VASP agreed within 0.05 eV on a centre and 1 point on a share nine times in ten, but another choice of orbitals often changes a share by 10 to 60% of itself, and typically moves a centre by 0.1 eV, or by 0.3 for an early metal's d and 0.7 for a metal's p."}, "notes": ["Our DFT code projects the states on free atoms' orbitals, made orthogonal by Löwdin's method, and our own script averages over energy, so counts and shares are approximate.", "A shell's centre is the mean energy of the middle 80% of its filled states, over all its element's atoms, and its marks are the means around their 10% and 90% points. Its count includes its share of the bonds, so a formally empty shell has one too.", "In our tests against measurement (in arXiv:1505.05245 and arXiv:2007.11150), r²SCAN put the d states of Zn and Cd 1.6 to 3.2 eV too high.", "Energies are from the Fermi level, and states are counted down to −12 eV, or −17 for Y 4d and Cd 4d. A shell may have gaps between its marks, so its centre is a mean and needn't be a level. Weight in a distant band can pull a mark far out, and the centre too.", "Densities of states are of both spins, and are converged to about 5%, except beside narrow peaks and in dips. Those at the Fermi level are averaged over about 0.1 eV, so beside a steep edge they take in its tail.", "The d shell of Y is wide enough to take in part of the neighbours' states, so its weight in the filled states and at the Fermi level can be too high.", "These states are calculated without spin–orbit coupling, which would split Au 5d."], "caution": "Some of these results are doubtful; see the notes after them.", "structure": {"cell": {"a": 6.927}, "sites": [["Y", "4a", 0, 0, 0], ["Au", "8c", 0.25, 0.25, 0.25], ["Cd", "4b", 0.5, 0.5, 0.5]], "relaxed_in": "r²SCAN", "starting_structure": "a calculated one from the Materials Project"}, "values": {"filled_shells": {"Y 4d": {"electrons_per_atom": 2.4, "centre_eV": -2.82, "lower_mark_eV": -6.0, "upper_mark_eV": -0.3}, "Au 5d": {"electrons_per_atom": 9.7, "centre_eV": -4.8, "lower_mark_eV": -5.7, "upper_mark_eV": -3.8}, "Cd 4d": {"electrons_per_atom": 10.0, "centre_eV": -9.15, "lower_mark_eV": -9.2, "upper_mark_eV": -8.8}}, "states_at_the_fermi_level_per_eV_per_atom": 0.48, "mean_states_per_eV_per_atom_in_ranges_from_the_fermi_level": {"−1.5 to 0 eV": 0.36, "−0.3 to 0 eV": 0.47, "0 to 0.3 eV": 0.51, "0 to 1.5 eV": 0.34}, "shares_at_the_fermi_level_percent": {"Y 4d": 53, "Au 5d": 7, "the rest": 40}, "states_at_the_fermi_level_per_eV_per_atom_of_its_element": {"Y 4d": 1.02, "Au 5d": 0.069, "Cd 4d": 0.008}}, "ground_state": {"method": "r²SCAN", "program": "our DFT code", "energy_above_hull_meV_per_atom": 0, "magnetic_order": "none"}, "notes_on_the_results": {"notes": ["Within 1.5 eV of the Fermi level the density of states, per eV and atom and averaged over about 0.1 eV, is highest (0.53) at +0.30 eV. It stays above half of that from −1.33 to +0.83 eV. Within 1.5 eV of the Fermi level it is lowest (0.23) at +1.20 eV.", "The rest of the states lies in shells that aren't named, such as most elements' outer s, or in no orbital, as between the atoms. At the Fermi level it is so large that the named shells are a poor description. Most metals' empty p shells aren't projected on, so their neighbours' counts and shares take in part of that weight."]}, "run_times": {"this_property": ["Our DFT code, r²SCAN single point with density of states (4 atoms, 9×9×9 k-mesh, 17×17×17 k-mesh for the density of states): 19 s on 4 vCPUs (Intel Xeon)."]}}